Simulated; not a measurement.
{"formula": "Zr2CoRu", "space_group": "P4/mmm", "property": "electric field gradients and quadrupole couplings", "method": {"name": "r²SCAN", "program": "dft", "known_error": "In our tests on 74 crystals, none a known magnet or with a U, 83 quadrupole couplings lay typically 10% from the measured ones, but small ones can be far off, and in four salts with nearly degenerate d orbitals Fe's Mössbauer splittings were mostly 1.6 to 3 times too large."}, "notes": ["The gradients are for atoms at rest. Vzz is the tensor's principal value of largest size. A coupling is the size of eQVzz/h, for the isotope's tabulated quadrupole moment Q (Stone, IAEA, INDC(NDS)-0833, 2021).", "The gradients are those of the magnetic state, whose order, uneven filling of the orbitals or slight distortion can give a site a gradient or an asymmetry that the structure's symmetry forbids. Where it makes a site's atoms differ, the largest is given. An NQR line leaves out the hyperfine field of that order, which would split it.", "The remaining notes are on the crystal's structure and ground state.", "r²SCAN puts the magnetic metals Cr, Fe and Co too low in energy beside many of their compounds, so one that has been made can seem unstable, most of all where that element is among its competing phases.", "r²SCAN can give a metal moments that are too large, or that the real one lacks, and can choose the wrong order."], "caution": "Some of these results are doubtful; see the notes after them.", "values": {"sites": {"Zr": {"Vzz_1e21_V_per_m2": 2.76, "asymmetry": 1.0, "isotope": "91Zr", "quadrupole_coupling_size_MHz": 11.8, "highest_NQR_line_MHz": 3.11}, "Co": {"Vzz_1e21_V_per_m2": -0.38, "asymmetry": 0.0, "Vzz_axis": "along c", "isotope": "59Co", "quadrupole_coupling_size_MHz": 3.86, "highest_NQR_line_MHz": 0.827}, "Ru": {"Vzz_1e21_V_per_m2": -0.38, "asymmetry": 0.0, "isotope": "101Ru", "quadrupole_coupling_size_MHz": 4.18, "highest_NQR_line_MHz": 1.25}}}, "structure": {"cell": {"a": 4.586, "c": 3.232}, "sites": [["Zr", "2e", 0, 0.5, 0.5], ["Co", "1a", 0, 0, 0], ["Ru", "1c", 0.5, 0.5, 0]], "relaxed_in": "r²SCAN", "starting_structure": "a calculated one from the Alexandria database"}, "ground_state": {"method": "r²SCAN", "program": "dft", "energy_above_hull_meV_per_atom": 17, "magnetic_order": "ferromagnetic"}, "notes_on_the_results": {"notes": ["At Co, a coarser mesh of k-points changes the gradient by 9%.", "By Löwdin's projections, Co's d orbitals hold 7.77 electrons, and dxy + dx²−y² − (dxz + dyz)/2 − dz² is +0.01, with z along the axis of Vzz. These counts move charge from anions to cations, so they compare only between sites with like neighbours, and to about 0.03 electron. A positive imbalance makes Vzz more positive, but uneven p orbitals, which aren't counted, often outweigh it.", "At Zr and Ru, a coarser mesh of k-points may change the gradient by up to a quarter, or by 0.04 × 10²¹ V/m² where it is small.", "Where the asymmetry is near 1, Vzz's sign and axis say little."]}, "run_times": {"this_property": ["r²SCAN single point with electric field gradients, 2 runs (4 atoms, spin-polarised): 57 s (5,508 k-points) and 2.1 min (14,450 k-points) on 16 vCPUs (Intel Xeon).", "r²SCAN single point (4 atoms, 3,456 k-points, spin-polarised): 1.7 min on 4 vCPUs (Intel Xeon).", "Together these used 56 vCPU-minutes."]}}